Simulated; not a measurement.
{"material": "amorphous SiO₂/largely crystalline HfO₂ with an oxide layer of 75% Zr and 25% Ca", "family": "dipole layers between amorphous silica and largely crystalline hafnia", "design": {"dopant": "Zr", "codopant": "Ca", "share": 25}, "added_cations_1e14_per_cm2": {"Ca": 1.81, "Zr": 5.44}, "method": "Learned potentials made this structure. NEP89 quenched the two films, and PET-MAD relaxed them, and then, with every mass set to 25 u, melted the middle of the stack at 5000 K, held it at 3200 K for 4.5 ps, cooled it to 1400 K in 9 ps and then to 100 K, and relaxed it. r²SCAN at 500 eV (PAW, Γ point, dipole correction) then relaxed it for up to 12 steps, towards 0.12 eV/Å. Atoms tagged 0 stayed where the potentials put them, and those tagged 2 moved as one body. The undoped stacks' and crystalline oxides' values were calculated beforehand in the DFT code, with the same PAW files. A threshold shift is the vacuum step of a blank, which is the same stack with a layer of HfO₂, less this stack's.", "check_against_measurements": "This method missed its check: for six elements, differences between mean shifts were 0.32 V off, where 0.25 was allowed and predicting no change gives 0.44. That supports a large change's direction, and not its size. The other quantities are unchecked. No measured shift was compared for Ca. No measured shift was compared for Zr.", "limits": "There is no silicon channel, gate metal or fixed charge, and the layer was put at the interface by hand. The potentials have no explicit long-range electrostatics. PET-MAD's energies favour large dipoles more than r²SCAN's do, so it probably exaggerates differences between layers. The slab's free faces can set its gap. The melt's height is fixed by an assumed volume for each oxide, which the added thickness mostly repeats.", "note": "This is one small glass. Its step scatters from glass to glass by 0.6 to 1.2 V, depending on the layer, so only the mean of many is a prediction. A state's shares are as the DFT code divides it among the atoms, and another division would give other shares.", "zero_of_the_shifts": "The blank only adds HfO₂ to HfO₂, which should shift nothing, yet its vacuum step lies 0.26 ± 0.05 V from that of the stack with no layer, for an unknown cause. So the zero of these shifts is unsure by about that much, and those from the blank were mostly more negative than the measured ones.", "threshold_shift_of_all_cells_V": {"mean": -0.308, "standard_error": 0.065, "cells": 126, "mean_from_the_stack_with_no_layer": -0.053}, "r2SCAN": {"vacuum_step_hafnia_less_silica_eV": -2.4, "slab_gap_eV": 3.458, "highest_filled_state_shares": {"Si": 0.04, "O": 0.94, "Hf": 0.0, "Ca": 0.02, "Zr": 0.0}, "lowest_empty_state_shares": {"Si": 0.0, "O": 0.39, "Hf": 0.55, "Ca": 0.0, "Zr": 0.06}, "threshold_shift_V": 0.568, "largest_force_left_eV_per_angstrom": 0.098, "dopants": {"Ca": {"effective_coordination_number": 5.7, "oxygen_bond_angstrom": 2.407, "share_of_its_oxygens_on_Si": 0.75, "share_of_its_oxygens_on_Hf": 0.25}, "Zr": {"effective_coordination_number": 5.05, "oxygen_bond_angstrom": 2.064, "share_of_its_oxygens_on_Si": 0.48, "share_of_its_oxygens_on_Hf": 0.35}}, "Si_O_Si_bridges": 41, "oxygens_on_one_Si": 14, "O_O_bonds": 0}, "structure_from_the_learned_potentials": {"cell_angstrom": [10.5, 10.5, 29.0], "elements": "Si O O O O Si O Si O O O O O O O O Si O O O O Si Si O Si Si Si Si O O O O O O O O O Si O O O Si Si O O O Si O Si Si Si Si O O Si O O O O O O O Si Si O O Si Si O Si O O Hf O O O Hf O O Hf O Hf Hf Hf O O O Hf Hf Hf O O O O O O O O O O O Hf O Hf Hf O O O Hf Hf O Hf O Hf O O O O O Hf Hf O O O O O Hf O O O O Hf Hf O Hf O O O O O O O Hf Hf O Ca O Zr Zr O O O Zr O Zr Ca O O O O O Zr O O Zr O", "tags": "1111100110011010000000000111011101111111110010011001101101101011000000012121111111212112121212121221222211211111112122222122211122122111222212221111111111111111111111", "positions_angstrom": [[0.079, 9.211, 10.774], [5.947, 3.589, 11.113], [7.89, 9.958, 13.108], [9.093, 9.058, 10.098], [3.884, 0.021, 10.229], [8.188, 0.898, 6.776], [1.486, 5.811, 5.127], [3.931, 0.024, 11.864], [10.463, 5.772, 11.764], [5.612, 6.841, 7.124], [10.018, 4.666, 8.386], [8.327, 3.396, 9.958], [3.088, 2.992, 16.532], [2.063, 1.444, 7.747], [8.686, 7.359, 13.032], [3.98, 1.221, 5.798], [5.26, 0.381, 6.369], [0.76, 6.857, 7.442], [5.217, 0.581, 7.97], [10.128, 4.132, 5.88], [8.543, 2.496, 7.103], [6.962, 6.324, 7.922], [1.515, 7.2, 6.036], [6.756, 0.891, 5.964], [4.861, 9.972, 9.078], [1.324, 6.386, 11.094], [9.535, 2.378, 10.427], [8.196, 1.029, 12.672], [9.312, 0.175, 5.802], [4.895, 3.628, 13.616], [7.836, 5.346, 11.656], [2.611, 6.227, 12.038], [3.102, 7.544, 6.25], [10.287, 9.426, 12.374], [4.228, 1.655, 12.231], [1.556, 1.532, 14.188], [6.314, 9.452, 9.69], [6.637, 1.487, 16.448], [1.04, 10.344, 10.088], [10.38, 1.826, 9.137], [6.646, 5.435, 9.285], [5.483, 2.728, 12.41], [1.259, 4.335, 5.84], [4.125, 8.691, 8.385], [1.606, 5.6, 9.706], [7.865, 5.227, 7.057], [2.407, 1.551, 6.117], [9.462, 8.984, 14.953], [9.068, 5.856, 12.559], [0.943, 5.465, 8.264], [9.067, 4.085, 7.135], [7.81, 9.161, 9.098], [6.755, 1.768, 12.858], [0.387, 9.993, 7.666], [9.125, 8.882, 13.382], [9.265, 1.595, 13.746], [1.448, 0.438, 5.421], [8.712, 1.142, 11.148], [1.435, 9.632, 15.267], [7.754, 7.709, 8.355], [10.466, 2.977, 11.614], [8.077, 10.421, 8.121], [7.188, 4.448, 10.472], [2.208, 0.001, 14.155], [0.643, 8.482, 5.484], [5.111, 9.277, 6.045], [0.287, 9.986, 6.043], [4.492, 8.036, 6.928], [2.027, 2.975, 5.383], [0.948, 0.635, 8.667], [1.867, 4.512, 7.344], [2.47, 10.157, 12.577], [8.486, 9.775, 22.334], [9.878, 6.211, 16.396], [4.605, 9.768, 23.821], [8.835, 2.781, 20.241], [10.169, 0.991, 19.758], [6.002, 9.748, 19.607], [10.287, 3.147, 15.644], [2.234, 6.342, 18.246], [3.458, 8.116, 18.252], [4.847, 7.962, 19.716], [0.651, 1.014, 23.431], [2.241, 9.757, 18.589], [7.371, 1.026, 22.051], [8.809, 6.282, 20.162], [6.036, 7.646, 17.836], [5.902, 1.021, 23.445], [7.565, 6.252, 18.517], [3.243, 6.259, 22.34], [7.312, 10.484, 16.307], [1.796, 9.761, 23.859], [6.111, 6.354, 20.012], [4.605, 6.263, 23.822], [3.512, 6.263, 20.189], [1.797, 6.258, 23.859], [0.797, 2.666, 19.892], [7.05, 6.275, 23.873], [1.8, 2.76, 23.858], [0.806, 9.753, 20.016], [4.655, 4.519, 21.857], [0.653, 8.012, 23.436], [4.651, 1.016, 21.859], [0.652, 4.511, 23.435], [2.229, 2.576, 18.258], [0.967, 0.905, 17.982], [4.608, 2.771, 23.814], [4.519, 6.579, 14.81], [7.545, 2.867, 18.715], [10.098, 8.041, 19.707], [3.502, 0.852, 18.273], [4.866, 1.058, 19.731], [6.04, 2.739, 20.12], [10.354, 4.515, 19.737], [9.898, 1.026, 21.848], [3.527, 2.881, 19.918], [9.902, 8.02, 21.852], [4.655, 8.011, 21.862], [9.855, 9.775, 23.806], [5.902, 4.521, 23.447], [8.488, 6.275, 22.34], [8.616, 8.088, 18.233], [7.373, 8.023, 22.054], [7.051, 2.772, 23.867], [7.048, 9.772, 23.864], [0.896, 8.217, 17.947], [4.899, 4.602, 19.763], [3.525, 9.755, 20.242], [2.124, 1.011, 22.043], [9.856, 6.269, 23.813], [8.762, 0.984, 18.3], [8.486, 2.776, 22.336], [3.241, 9.762, 22.342], [8.734, 9.761, 20.164], [7.558, 9.805, 18.344], [0.787, 6.378, 19.798], [9.9, 4.523, 21.851], [2.129, 8.01, 22.05], [7.373, 4.528, 22.056], [2.125, 4.511, 22.045], [8.934, 4.481, 18.235], [9.859, 2.771, 23.808], [5.904, 8.018, 23.449], [3.241, 2.763, 22.337], [6.389, 4.507, 18.388], [5.805, 10.093, 14.304], [7.7, 2.723, 16.565], [2.691, 6.003, 14.027], [8.946, 4.589, 15.928], [1.035, 7.059, 14.015], [2.219, 6.528, 16.245], [5.51, 1.76, 15.414], [0.288, 3.122, 13.612], [2.119, 4.068, 14.024], [0.521, 7.744, 15.754], [9.973, 0.812, 15.853], [9.252, 4.795, 13.826], [7.157, 5.727, 16.343], [3.661, 0.352, 14.775], [0.958, 7.881, 10.634], [5.028, 9.569, 12.441], [5.232, 6.202, 16.541], [6.182, 1.336, 18.056], [1.375, 4.466, 18.294], [3.582, 2.454, 14.734], [4.037, 5.291, 17.94]]}, "structure_after_r2SCAN": {"cell_angstrom": [10.5, 10.5, 29.0], "elements": "Si O O O O Si O Si O O O O O O O O Si O O O O Si Si O Si Si Si Si O O O O O O O O O Si O O O Si Si O O O Si O Si Si Si Si O O Si O O O O O O O Si Si O O Si Si O Si O O Hf O O O Hf O O Hf O Hf Hf Hf O O O Hf Hf Hf O O O O O O O O O O O Hf O Hf Hf O O O Hf Hf O Hf O Hf O O O O O Hf Hf O O O O O Hf O O O O Hf Hf O Hf O O O O O O O Hf Hf O Ca O Zr Zr O O O Zr O Zr Ca O O O O O Zr O O Zr O", "tags": "1111100110011010000000000111011101111111110010011001101101101011000000012121111111212112121212121221222211211111112122222122211122122111222212221111111111111111111111", "positions_angstrom": [[0.066, 9.252, 10.736], [5.937, 3.623, 11.001], [7.906, 10.078, 13.072], [9.072, 9.079, 10.102], [3.9, 0.062, 10.223], [8.188, 0.898, 6.776], [1.486, 5.811, 5.127], [3.973, 0.095, 11.846], [10.494, 5.871, 11.708], [5.612, 6.841, 7.124], [10.018, 4.666, 8.386], [8.319, 3.414, 9.893], [3.219, 3.304, 16.348], [2.063, 1.444, 7.747], [8.647, 7.451, 12.919], [3.98, 1.221, 5.798], [5.26, 0.381, 6.369], [0.76, 6.857, 7.442], [5.217, 0.581, 7.97], [10.128, 4.132, 5.88], [8.543, 2.496, 7.103], [6.962, 6.324, 7.922], [1.515, 7.2, 6.036], [6.756, 0.891, 5.964], [4.861, 9.972, 9.078], [1.351, 6.473, 11.02], [9.546, 2.422, 10.35], [8.243, 1.137, 12.627], [9.312, 0.175, 5.802], [4.942, 3.781, 13.484], [7.857, 5.373, 11.581], [2.65, 6.384, 11.957], [3.102, 7.544, 6.25], [10.307, 9.474, 12.336], [4.273, 1.73, 12.219], [1.63, 1.721, 14.043], [6.308, 9.452, 9.695], [6.746, 1.764, 16.249], [1.035, 10.402, 10.104], [10.376, 1.84, 9.079], [6.621, 5.458, 9.264], [5.529, 2.811, 12.33], [1.259, 4.335, 5.84], [4.125, 8.691, 8.385], [1.631, 5.604, 9.692], [7.865, 5.227, 7.057], [2.407, 1.551, 6.117], [9.449, 9.042, 14.875], [9.073, 5.957, 12.451], [0.943, 5.465, 8.264], [9.067, 4.085, 7.135], [7.797, 9.164, 9.089], [6.823, 1.91, 12.789], [0.387, 9.993, 7.666], [9.108, 8.962, 13.308], [9.327, 1.739, 13.666], [1.448, 0.438, 5.421], [8.76, 1.189, 11.104], [1.383, 9.89, 15.209], [7.754, 7.709, 8.355], [10.49, 3.078, 11.502], [8.077, 10.421, 8.121], [7.195, 4.47, 10.406], [2.237, 0.178, 14.097], [0.643, 8.482, 5.484], [5.111, 9.277, 6.045], [0.287, 9.986, 6.043], [4.492, 8.036, 6.928], [2.027, 2.975, 5.383], [0.948, 0.635, 8.667], [1.867, 4.512, 7.344], [2.512, 10.246, 12.555], [8.677, 10.112, 22.119], [9.968, 6.436, 16.359], [4.796, 10.105, 23.605], [9.0, 3.086, 20.038], [10.334, 1.312, 19.54], [6.168, 10.07, 19.409], [10.401, 3.343, 15.527], [2.403, 6.65, 18.075], [3.628, 8.443, 18.029], [5.024, 8.293, 19.485], [0.842, 1.351, 23.216], [2.397, 10.072, 18.37], [7.562, 1.363, 21.836], [8.988, 6.598, 19.934], [6.209, 7.972, 17.603], [6.094, 1.358, 23.229], [7.757, 6.579, 18.273], [3.434, 6.596, 22.125], [7.458, 10.777, 16.133], [1.987, 10.098, 23.643], [6.302, 6.699, 19.781], [4.796, 6.6, 23.606], [3.697, 6.601, 19.985], [1.989, 6.596, 23.644], [0.962, 2.982, 19.704], [7.242, 6.612, 23.657], [1.992, 3.097, 23.642], [0.981, 10.075, 19.813], [4.846, 4.856, 21.641], [0.844, 8.349, 23.22], [4.842, 1.353, 21.644], [0.844, 4.848, 23.219], [2.374, 2.89, 18.07], [1.115, 1.221, 17.791], [4.799, 3.108, 23.598], [4.635, 6.835, 14.626], [7.687, 3.17, 18.524], [10.281, 8.356, 19.502], [3.649, 1.176, 18.078], [5.017, 1.382, 19.519], [6.209, 3.057, 19.926], [10.521, 4.832, 19.53], [10.089, 1.363, 21.632], [3.702, 3.218, 19.71], [10.094, 8.357, 21.636], [4.847, 8.348, 21.647], [10.047, 10.112, 23.59], [6.093, 4.858, 23.231], [8.68, 6.612, 22.125], [8.795, 8.422, 18.033], [7.564, 8.36, 21.839], [7.242, 3.109, 23.651], [7.239, 10.11, 23.648], [1.058, 8.499, 17.783], [5.083, 4.936, 19.551], [3.694, 10.077, 20.022], [2.316, 1.348, 21.828], [10.048, 6.606, 23.598], [8.915, 1.304, 18.082], [8.678, 3.113, 22.12], [3.432, 10.099, 22.126], [8.907, 10.098, 19.955], [7.716, 10.11, 18.15], [0.964, 6.692, 19.63], [10.091, 4.86, 21.635], [2.32, 8.347, 21.835], [7.564, 4.865, 21.84], [2.316, 4.848, 21.83], [9.078, 4.733, 18.059], [10.05, 3.108, 23.592], [6.095, 8.356, 23.234], [3.432, 3.1, 22.121], [6.563, 4.832, 18.188], [5.81, 10.161, 14.323], [7.758, 3.035, 16.355], [2.763, 6.191, 13.924], [9.078, 4.797, 15.798], [1.082, 7.23, 13.913], [2.334, 6.771, 16.089], [5.563, 1.919, 15.255], [0.35, 3.293, 13.466], [2.166, 4.252, 13.874], [0.579, 7.944, 15.637], [10.062, 1.018, 15.739], [9.3, 4.928, 13.726], [7.315, 6.012, 16.129], [3.672, 0.504, 14.766], [0.957, 7.943, 10.524], [5.077, 9.666, 12.445], [5.405, 6.471, 16.326], [6.314, 1.646, 17.862], [1.539, 4.785, 18.12], [3.637, 2.636, 14.577], [4.214, 5.612, 17.754]]}, "run_times": ["melt and quench of 2 cells with the learned potential PET-MAD, 64 runs (166 atoms): 1,982 to 6,646 s each on 4 vCPUs (AMD EPYC, Intel Xeon).", "r²SCAN relaxation, 126 runs (166 atoms): 110 to 870 s each on 16 vCPUs (AMD EPYC, Intel Xeon).", "HSE06 single point, 4 runs (166 atoms): 451 to 991 s each on 16 vCPUs (AMD EPYC, Intel Xeon)."]}